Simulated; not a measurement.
{"formula": "SrMg3Ga2", "space_group": "Immm", "property": "relaxed structure and formation energy", "method": {"name": "r²SCAN", "program": "dft", "known_error": "On alloys and other crystals with few anions or none in our tests, it missed measured formation enthalpies by 0.05 eV per atom and volumes by 1.5% on average. Its competing phases and elements may have used any of our builds. Put on one zero, their energies agreed within 0.13 meV per atom in nine of ten, but about one magnetic run in fifty ended in another state."}, "notes": ["A learned potential took the relaxation's first steps, and DFT finished it. No distortion of lower symmetry was looked for, except any that an order of spins or orbitals brings, so the crystal may be unstable against one.", "The hull is built from a list of measured and predicted phases of these elements, in the same method. Most of those were relaxed by a learned potential and then loosely by DFT, which in a few left the potential's cell as it was.", "The states at the Fermi level are averaged over about 0.1 eV.", "A label such as Mg1 counts that element's sites, in the structure's order.", "The formation energy is relative to fcc Sr (ferromagnetic in r²SCAN, unlike the real metal; the moments lower that metal by about 8 meV per Sr atom), hcp Mg and α-Ga."], "structure": {"cell": {"a": 4.576, "b": 8.642, "c": 14.617}, "sites": [["Sr", "4i", 0, 0, 0.1368], ["Mg", "4g", 0, 0.3315, 0], ["Mg", "8l", 0, 0.1856, 0.3408], ["Ga", "4h", 0, 0.3539, 0.5], ["Ga", "4j", 0.5, 0, 0.3146]], "relaxed_in": "r²SCAN", "before_relaxation": {"source": "a calculated one from the Alexandria database", "space_group": "Immm", "cell": {"a": 4.601, "b": 8.702, "c": 14.678}, "sites": [["Sr", "4i", 0, 0, 0.1357], ["Mg", "4g", 0, 0.3324, 0], ["Mg", "8l", 0, 0.1879, 0.3393], ["Ga", "4h", 0, 0.3529, 0.5], ["Ga", "4j", 0.5, 0, 0.3119]]}}, "values": {"formation_energy_eV_per_atom": -0.264, "energy_above_hull_meV_per_atom": 61, "cohesive_energy_eV_per_atom": 2.37, "band_gap_eV": 0.0, "states_at_fermi_level_per_eV_per_atom": 0.31, "unenhanced_sommerfeld_coefficient_mJ_per_K2_per_mol_of_atoms": 0.74, "density_g_per_cm3": 3.45, "volume_Å3_per_atom": 24.09, "magnetic_order": "none", "dimensions_of_bonding": 3, "is_polar": false, "nearest_neighbours_Å": {"Ga–Ga": 2.53, "Mg–Ga": 2.74, "Sr–Ga": 3.29}, "neighbours": {"Sr": "6 Ga (4 at 3.29 and 2 at 3.46 Å) and 8 Mg (2 at 3.39, 2 at 3.49 and 4 at 3.57 Å)", "Mg1": "4 Ga (2 at 2.79 and 2 at 3.08 Å), 5 Mg (1 at 2.91 and 4 at 3.27 Å) and 2 Sr at 3.49 Å", "Mg2": "3 Ga (1 at 2.74 and 2 at 2.82 Å), 3 Mg (1 at 3.21 and 2 at 3.27 Å) and 3 Sr (1 at 3.39 and 2 at 3.57 Å) [1 more Ga at 3.54 Å]", "Ga1": "1 Ga at 2.53 Å, 4 Mg (2 at 2.74 and 2 at 2.79 Å) and 4 Sr at 3.29 Å", "Ga2": "6 Mg (4 at 2.82 and 2 at 3.08 Å) and 2 Sr at 3.46 Å"}, "shortest_distances_of_other_pairs_Å": {"Sr–Sr": 4.0}, "lowest_mixture_of_other_formulas": [{"formula": "SrMg2Ga2", "space_group": "I4/mmm", "share_of_atoms": 0.833, "formation_energy_eV_per_atom": -0.39, "structure_is_from": "OQMD"}, {"formula": "Mg", "share_of_atoms": 0.167}], "energy_above_that_mixture_meV_per_atom": 61}, "notes_on_the_results": {"notes": ["Another structure of this formula, one from Alexandria in space group C2/m, lies 45 meV per atom below the crystal. That structure has a formation energy of −0.309 eV per atom and 24.1 Å³ per atom, and is listed with 12 atoms in its primitive cell. On its own mesh of k-points, that structure's gap is zero in r²SCAN.", "No moments survive from a start with parallel spins."]}, "run_times": {"relaxation_and_ground_state": ["The learned potential PET-MAD, first guess at the structure, which DFT may not use (12 atoms): 14 s on 4 vCPUs (AMD EPYC).", "r²SCAN single point, 3 runs (12 atoms): from 17 s (120 k-points, light settings) to 45 s (45 k-points, spin-polarised) on 4 vCPUs (Intel Xeon), summing to 95 s.", "r²SCAN single point (12 atoms, 324 k-points): 11 s on 16 vCPUs (Intel Xeon).", "r²SCAN relaxation (12 atoms, 135 k-points, 4 steps): 7 s on 16 vCPUs (AMD EPYC).", "r²SCAN single point with band energies (12 atoms, 192 k-points, bands at 135 k-points): 15 s on 16 vCPUs (Intel Xeon).", "Together these used 16 vCPU-minutes."]}}